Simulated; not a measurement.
{"formula": "RbTaI6", "space_group": "F-43m", "property": "refractive index and optical absorption", "method": {"name": "r²SCAN+rVV10 by independent particles, moved to HSE06's gap, without excitons, local fields, phonons or spin–orbit coupling", "program": "dft", "known_error": "In our tests on 54 crystals with direct gaps over 1.2 eV, it missed the refractive index measured below the gap by 3% on average, while Abbe numbers were about a quarter too high, and absorption near the edge was often only half the measured."}, "notes": ["If p, d or f levels of I form a band edge, spin–orbit coupling mixes them, which can brighten a weak or forbidden transition, though not one that parity forbids.", "The onsets share the error of HSE06's gap. We have no test on such crystals, and in our tests on other compounds of early transition metals HSE06 was usually wider than the measured gap, mostly an edge of absorption, by 0.4 to 1.0 eV.", "The remaining notes are on the crystal's structure and ground state.", "With spin–orbit coupling a gap in r²SCAN+rVV10 is usually too narrow, so it needn't be nearer the real one than the gap without."], "caution": "Some of these results are doubtful; see the notes after them.", "structure": {"cell": {"a": 11.304}, "sites": [["Rb", "4a", 0, 0, 0], ["Ta", "4c", 0.25, 0.25, 0.25], ["I", "24g", 0.0066, 0.25, 0.25]], "relaxed_in": "r²SCAN+rVV10", "starting_structure": "a calculated one, made by putting other elements into a structure from the Materials Project or the Crystallography Open Database and relaxing it with the learned potential PET-OMat"}, "values": {"refractive_index_at_long_wavelengths": 2.4, "electronic_permittivity": 5.76, "refractive_index_at_589_nm": 3.75, "abbe_number": null, "onset_of_direct_absorption_at_1_per_μm_eV": 1.72, "onset_above_band_gap_eV": 0.15, "onset_of_direct_absorption_at_10_per_μm_eV": 2.11, "direct_absorption_at_589_nm_per_μm": 9.6, "efficiency_of_an_ideal_solar_cell_0.5_μm_thick_by_direct_absorption_percent": 25.7}, "ground_state": {"method": "r²SCAN+rVV10", "program": "dft", "energy_above_hull_meV_per_atom": 43, "magnetic_order": "none"}, "notes_on_the_results": {"notes": ["Every transition is moved up by 0.55 eV, which makes the least direct gap 1.59 eV, as in HSE06. That is also its band gap, to within 0.02 eV.", "The transition across r²SCAN+rVV10's least direct gap, at X, is forbidden or nearly so: its Kane energy 2|p|²/m is under 0.01 eV. The first transition at that point whose mean Kane energy is 1 eV or more lies 0.63 eV higher.", "Up to 9 eV, the mean ε₂, smoothed by 0.1 eV, has peaks of 13 at 2.4 eV, 2.9 at 5.0 eV and 5.5 at 7.8 eV.", "Light of 589 nm lies above the direct gap, so the index there is the real part of a complex one, which we haven't tested and which can change fast with the wavelength. The index doesn't rise from 656 nm to 486, where it is 3.11 and 1.74, so it has no Abbe number.", "Sunlight (AM1.5G) offers 26.3 mA/cm² above the band gap of 1.58 eV, of which a film 500 nm thick on a mirror, with no reflection at its front, absorbs 21.9. With only the radiative loss of a perfect absorber with that gap, a film's efficiency would be 25.7%.", "Spin–orbit coupling, which is left out, narrows the least direct gap by 0.23 eV, and may move the onsets by as much. The absorption at 589 nm could then be much stronger.", "The remaining notes are on the crystal's structure and ground state.", "The crystal lies 43 meV per atom above another structure of this formula, one built by analogy with a form of CsTaI₆, in space group C2/c.", "At its size, the gap in r²SCAN+rVV10 is typically 20 to 40% too narrow, by our tests, and can be under half the real one."]}, "run_times": {"this_property": ["HSE06 single point (8 atoms, 4×4×4 k-mesh): 25 s on 16 vCPUs (Intel Xeon).", "r²SCAN+rVV10 single point with independent-particle optics (8 atoms, 4×4×4 k-mesh, 127 bands, k·p interpolation between the k-points): 53 s on 4 vCPUs (Intel Xeon).", "r²SCAN+rVV10 single point with independent-particle optics (8 atoms, 4×4×4 k-mesh, 1 k-point for the optics, 21 empty bands): 37 s on 4 vCPUs (Intel Xeon).", "Together these used 13 vCPU-minutes."]}}